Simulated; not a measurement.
{"material": "amorphous SiO₂/largely crystalline HfO₂ with an oxide layer of 50% Pb and 50% Sr", "family": "dipole layers between amorphous silica and largely crystalline hafnia", "design": {"dopant": "Sr", "codopant": "Pb", "share": 50}, "added_cations_1e14_per_cm2": {"Pb": 3.63, "Sr": 3.63}, "method": "Learned potentials made this structure. NEP89 quenched the two films, and PET-MAD relaxed them, and then, with every mass set to 25 u, melted the middle of the stack at 5000 K, held it at 3200 K for 4.5 ps, cooled it to 1400 K in 9 ps and then to 100 K, and relaxed it. r²SCAN at 500 eV (PAW, Γ point, dipole correction) then relaxed it for up to 12 steps, towards 0.12 eV/Å. Atoms tagged 0 stayed where the potentials put them, and those tagged 2 moved as one body. The undoped stacks' and crystalline oxides' values were calculated beforehand in the DFT code, with the same PAW files. A threshold shift is the vacuum step of a blank, which is the same stack with a layer of HfO₂, less this stack's.", "check_against_measurements": "This method missed its check: for six elements, differences between mean shifts were 0.32 V off, where 0.25 was allowed and predicting no change gives 0.44. That supports a large change's direction, and not its size. The other quantities are unchecked. No measured shift was compared for Pb. Measured with Sr alone, in other stacks: the most negative of five caps of unknown dose (Kirsch et al., Applied Physics Letters, 2008), whose shifts were 0.25 to 0.6 V in size (Sivasubramani et al., VLSI Symposium 2007).", "limits": "There is no silicon channel, gate metal or fixed charge, and the layer was put at the interface by hand. The potentials have no explicit long-range electrostatics. PET-MAD's energies favour large dipoles more than r²SCAN's do, so it probably exaggerates differences between layers. The slab's free faces can set its gap. The melt's height is fixed by an assumed volume for each oxide, which the added thickness mostly repeats.", "note": "This is one small glass. Its step scatters from glass to glass by 0.6 to 1.2 V, depending on the layer, so only the mean of many is a prediction. A state's shares are as the DFT code divides it among the atoms, and another division would give other shares.", "zero_of_the_shifts": "The blank only adds HfO₂ to HfO₂, which should shift nothing, yet its vacuum step lies 0.26 ± 0.05 V from that of the stack with no layer, for an unknown cause. So the zero of these shifts is unsure by about that much, and those from the blank were mostly more negative than the measured ones.", "threshold_shift_of_all_cells_V": {"mean": -1.064, "standard_error": 0.081, "cells": 126, "mean_from_the_stack_with_no_layer": -0.791}, "r2SCAN": {"vacuum_step_hafnia_less_silica_eV": -1.343, "slab_gap_eV": 4.097, "highest_filled_state_shares": {"Si": 0.03, "O": 0.79, "Hf": 0.0, "Sr": 0.0, "Pb": 0.18}, "lowest_empty_state_shares": {"Si": 0.0, "O": 0.38, "Hf": 0.61, "Sr": 0.0, "Pb": 0.0}, "threshold_shift_V": -0.523, "largest_force_left_eV_per_angstrom": 0.061, "dopants": {"Pb": {"effective_coordination_number": 2.95, "oxygen_bond_angstrom": 2.289, "share_of_its_oxygens_on_Si": 0.77, "share_of_its_oxygens_on_Hf": 0.23}, "Sr": {"effective_coordination_number": 5.24, "oxygen_bond_angstrom": 2.567, "share_of_its_oxygens_on_Si": 0.67, "share_of_its_oxygens_on_Hf": 0.43}}, "Si_O_Si_bridges": 39, "oxygens_on_one_Si": 19, "O_O_bonds": 0}, "structure_from_the_learned_potentials": {"cell_angstrom": [10.5, 10.5, 30.0], "elements": "Si O O O O Si O Si O O O O O O O O Si O O O O Si Si O Si Si Si Si O O O O O O O O O Si O O O Si Si O O O Si O Si Si Si Si O O Si O O O O O O O Si Si O O Si Si O Si O O O O O O O Hf O O O O O O Hf Hf Hf Hf Hf Hf Hf O O Hf Hf Hf Hf Hf Hf Hf Hf Hf Hf O O O O O Hf O O O Hf O O Hf O O O O O O O O O O O O O Hf O O Hf O O O O O Hf O O O O O O O O O Sr O Sr Pb Pb O Pb O Pb Sr Sr O", "tags": "0000011001100101111111111000100010000001101111100111010010010100111111102211121211121211122221211111122122122111212211122212221222112222111221121111111111111111", "positions_angstrom": [[9.438, 1.567, 7.634], [3.667, 6.087, 7.793], [10.252, 8.343, 6.013], [7.912, 2.169, 7.786], [0.241, 3.894, 8.915], [1.429, 9.733, 16.13], [2.477, 2.747, 16.359], [0.986, 3.529, 7.541], [6.335, 0.138, 7.548], [5.906, 6.872, 12.386], [3.628, 2.882, 11.018], [3.45, 8.221, 9.316], [4.907, 9.695, 5.656], [9.678, 9.564, 10.586], [9.073, 8.654, 8.512], [8.088, 2.13, 11.802], [9.011, 4.658, 13.673], [6.543, 9.82, 13.423], [0.167, 4.822, 11.213], [5.27, 1.065, 11.881], [1.483, 8.198, 16.705], [6.246, 7.543, 10.979], [0.46, 6.16, 12.079], [9.173, 0.801, 13.898], [9.805, 4.806, 9.817], [6.342, 1.71, 7.903], [2.511, 9.424, 8.726], [1.383, 8.343, 6.216], [1.725, 10.072, 14.62], [2.467, 2.821, 7.664], [5.47, 8.047, 7.596], [5.261, 2.635, 7.087], [1.418, 5.095, 15.916], [9.355, 0.16, 6.853], [1.267, 4.969, 6.867], [10.402, 2.577, 6.778], [9.43, 6.233, 9.253], [3.481, 10.419, 6.068], [10.253, 1.352, 9.028], [1.686, 10.267, 9.887], [5.435, 6.656, 9.82], [2.72, 5.62, 6.546], [2.5, 4.013, 15.277], [8.395, 4.0, 10.016], [5.769, 1.828, 9.422], [5.743, 9.106, 10.949], [9.418, 1.774, 12.655], [7.583, 8.795, 6.268], [6.082, 9.27, 6.733], [5.109, 2.286, 10.812], [5.378, 9.958, 12.293], [9.294, 7.858, 9.98], [2.229, 6.995, 5.783], [9.795, 3.218, 13.43], [9.071, 9.065, 6.924], [2.196, 9.582, 5.498], [0.124, 1.273, 11.613], [1.453, 8.596, 7.822], [3.56, 4.339, 5.88], [7.85, 7.625, 10.76], [3.37, 10.364, 7.708], [1.976, 6.445, 12.529], [4.518, 7.212, 8.605], [3.714, 2.834, 6.567], [9.979, 5.964, 13.424], [7.905, 4.725, 12.49], [2.117, 4.237, 19.956], [7.611, 3.628, 11.35], [1.992, 3.344, 13.891], [0.107, 0.291, 10.216], [6.002, 3.596, 11.271], [3.457, 1.497, 5.637], [0.366, 9.826, 22.476], [3.87, 2.052, 22.684], [9.398, 4.998, 17.514], [4.775, 1.886, 18.242], [0.509, 7.263, 18.819], [7.369, 0.579, 24.064], [5.375, 5.563, 20.032], [7.365, 9.825, 22.477], [9.022, 2.071, 17.451], [5.723, 8.018, 20.824], [2.053, 8.192, 20.827], [5.617, 6.986, 24.495], [7.313, 1.709, 20.507], [3.868, 0.578, 24.063], [7.362, 6.588, 20.416], [0.131, 6.389, 20.586], [0.282, 6.453, 16.904], [2.117, 8.417, 22.96], [9.118, 3.17, 22.98], [9.116, 4.544, 24.449], [2.118, 1.729, 24.5], [0.706, 1.132, 20.479], [5.618, 8.416, 22.96], [8.97, 0.163, 17.838], [5.402, 3.707, 18.989], [9.468, 3.542, 18.877], [2.835, 1.76, 18.098], [1.816, 8.985, 18.95], [3.97, 7.02, 20.471], [7.366, 5.836, 24.074], [3.867, 5.836, 24.074], [9.286, 2.268, 20.715], [9.116, 6.985, 24.495], [5.616, 9.79, 24.427], [2.42, 0.374, 19.757], [2.115, 4.544, 24.449], [5.618, 3.168, 22.981], [10.495, 10.381, 16.539], [6.343, 7.076, 15.75], [3.917, 4.728, 14.936], [0.367, 5.835, 24.073], [7.367, 7.055, 18.525], [3.865, 4.576, 22.495], [0.368, 0.579, 24.063], [5.627, 2.718, 20.855], [5.98, 4.768, 17.349], [9.078, 7.706, 20.902], [0.366, 4.577, 22.494], [5.617, 4.544, 24.448], [7.368, 4.578, 22.494], [10.446, 10.11, 19.351], [0.368, 2.054, 22.684], [9.12, 9.789, 24.428], [2.116, 6.985, 24.493], [0.667, 4.659, 19.369], [3.867, 7.3, 22.678], [0.366, 7.299, 22.676], [9.118, 8.415, 22.96], [7.476, 0.176, 19.321], [8.934, 5.244, 20.249], [2.119, 3.168, 22.98], [9.118, 1.728, 24.502], [7.367, 7.299, 22.677], [7.369, 2.054, 22.686], [7.57, 10.059, 16.574], [7.412, 3.21, 19.158], [7.628, 5.92, 16.738], [5.62, 1.728, 24.502], [2.118, 9.791, 24.428], [3.67, 8.055, 18.799], [3.243, 3.864, 18.861], [3.862, 9.824, 22.475], [10.42, 7.416, 11.208], [8.266, 4.763, 15.069], [9.21, 7.18, 16.077], [1.96, 2.935, 20.91], [7.74, 7.754, 13.856], [0.756, 2.199, 18.764], [4.106, 5.201, 12.401], [7.045, 0.936, 14.876], [1.891, 8.886, 12.638], [2.489, 10.393, 17.245], [2.562, 1.629, 12.587], [3.943, 9.572, 12.876], [4.405, 6.253, 16.469], [5.934, 9.117, 18.203], [0.099, 2.157, 15.571], [2.367, 5.679, 20.662]]}, "structure_after_r2SCAN": {"cell_angstrom": [10.5, 10.5, 30.0], "elements": "Si O O O O Si O Si O O O O O O O O Si O O O O Si Si O Si Si Si Si O O O O O O O O O Si O O O Si Si O O O Si O Si Si Si Si O O Si O O O O O O O Si Si O O Si Si O Si O O O O O O O Hf O O O O O O Hf Hf Hf Hf Hf Hf Hf O O Hf Hf Hf Hf Hf Hf Hf Hf Hf Hf O O O O O Hf O O O Hf O O Hf O O O O O O O O O O O O O Hf O O Hf O O O O O Hf O O O O O O O O O Sr O Sr Pb Pb O Pb O Pb Sr Sr O", "tags": "0000011001100101111111111000100010000001101111100111010010010100111111102211121211121211122221211111122122122111212211122212221222112222111221121111111111111111", "positions_angstrom": [[9.438, 1.567, 7.634], [3.667, 6.087, 7.793], [10.252, 8.343, 6.013], [7.912, 2.169, 7.786], [0.241, 3.894, 8.915], [1.989, 9.453, 16.127], [3.045, 2.47, 16.311], [0.986, 3.529, 7.541], [6.335, 0.138, 7.548], [5.986, 6.85, 12.381], [3.779, 2.881, 11.014], [3.45, 8.221, 9.316], [4.907, 9.695, 5.656], [9.734, 9.534, 10.566], [9.073, 8.654, 8.512], [8.219, 2.089, 11.912], [9.312, 4.534, 13.728], [6.752, 9.764, 13.408], [0.247, 4.816, 11.184], [5.415, 1.051, 11.911], [2.108, 7.91, 16.643], [6.3, 7.528, 10.968], [0.584, 6.138, 12.051], [9.427, 0.688, 13.903], [9.831, 4.814, 9.826], [6.342, 1.71, 7.903], [2.511, 9.424, 8.726], [1.383, 8.343, 6.216], [2.164, 9.918, 14.626], [2.467, 2.821, 7.664], [5.47, 8.047, 7.596], [5.261, 2.635, 7.087], [1.96, 4.845, 15.956], [9.355, 0.16, 6.853], [1.267, 4.969, 6.867], [10.402, 2.577, 6.778], [9.43, 6.233, 9.253], [3.481, 10.419, 6.068], [10.253, 1.352, 9.028], [1.718, 10.279, 9.874], [5.447, 6.665, 9.82], [2.72, 5.62, 6.546], [2.995, 3.761, 15.271], [8.448, 3.991, 10.101], [5.852, 1.841, 9.441], [5.868, 9.109, 10.925], [9.59, 1.702, 12.678], [7.583, 8.795, 6.268], [6.082, 9.27, 6.733], [5.261, 2.283, 10.854], [5.57, 9.938, 12.301], [9.334, 7.852, 9.983], [2.229, 6.995, 5.783], [10.088, 3.108, 13.425], [9.071, 9.065, 6.924], [2.196, 9.582, 5.498], [0.224, 1.222, 11.58], [1.453, 8.596, 7.822], [3.56, 4.339, 5.88], [7.905, 7.587, 10.775], [3.37, 10.364, 7.708], [2.126, 6.402, 12.418], [4.518, 7.212, 8.605], [3.714, 2.834, 6.567], [10.225, 5.869, 13.457], [8.108, 4.652, 12.633], [2.772, 3.976, 19.917], [7.752, 3.593, 11.473], [2.362, 3.146, 13.908], [0.14, 0.276, 10.193], [6.146, 3.566, 11.382], [3.457, 1.497, 5.637], [1.062, 9.574, 22.466], [4.566, 1.8, 22.674], [9.957, 4.77, 17.534], [5.404, 1.617, 18.197], [1.161, 7.024, 18.836], [8.065, 0.328, 24.055], [6.049, 5.279, 20.053], [8.06, 9.574, 22.468], [9.688, 1.786, 17.436], [6.386, 7.752, 20.834], [2.745, 7.945, 20.824], [6.312, 6.735, 24.486], [7.997, 1.446, 20.516], [4.564, 0.326, 24.054], [8.037, 6.322, 20.457], [0.8, 6.113, 20.59], [0.853, 6.224, 16.938], [2.813, 8.165, 22.951], [9.813, 2.918, 22.97], [9.811, 4.292, 24.44], [2.814, 1.478, 24.49], [1.366, 0.887, 20.452], [6.313, 8.165, 22.95], [9.546, -0.11, 17.828], [6.057, 3.423, 18.986], [10.117, 3.284, 18.838], [3.457, 1.504, 18.049], [2.469, 8.728, 18.957], [4.645, 6.743, 20.473], [8.062, 5.584, 24.065], [4.562, 5.585, 24.064], [9.964, 2.027, 20.709], [9.812, 6.734, 24.486], [6.311, 9.539, 24.417], [3.077, 0.119, 19.737], [2.811, 4.292, 24.439], [6.314, 2.917, 22.971], [11.037, 10.032, 16.555], [6.837, 6.941, 15.884], [4.391, 4.483, 14.872], [1.062, 5.584, 24.064], [8.002, 6.852, 18.591], [4.561, 4.325, 22.485], [1.064, 0.328, 24.054], [6.307, 2.439, 20.853], [6.585, 4.54, 17.385], [9.765, 7.437, 20.911], [1.062, 4.326, 22.484], [6.312, 4.293, 24.439], [8.063, 4.326, 22.484], [11.093, 9.879, 19.344], [1.063, 1.803, 22.675], [9.816, 9.537, 24.418], [2.812, 6.734, 24.484], [1.321, 4.411, 19.335], [4.563, 7.048, 22.669], [1.062, 7.048, 22.667], [9.813, 8.164, 22.951], [8.124, -0.099, 19.349], [9.594, 4.98, 20.251], [2.815, 2.917, 22.97], [9.814, 1.477, 24.492], [8.062, 7.048, 22.668], [8.065, 1.802, 22.676], [8.09, 9.881, 16.569], [8.067, 2.919, 19.139], [8.194, 5.768, 16.794], [6.316, 1.477, 24.493], [2.814, 9.539, 24.419], [4.317, 7.764, 18.786], [3.897, 3.601, 18.823], [4.558, 9.573, 22.466], [10.453, 7.391, 11.241], [8.649, 4.574, 15.158], [9.778, 6.985, 16.154], [2.636, 2.694, 20.897], [7.911, 7.616, 13.787], [1.431, 1.963, 18.75], [4.245, 5.128, 12.405], [7.363, 0.788, 14.989], [2.099, 8.815, 12.607], [3.063, 10.128, 17.215], [2.744, 1.514, 12.445], [4.134, 9.526, 12.851], [4.924, 5.945, 16.525], [6.525, 8.873, 18.222], [0.649, 1.78, 15.449], [3.036, 5.41, 20.639]]}, "run_times": ["melt and quench of 2 cells with the learned potential PET-MAD, 64 runs (160 atoms): 3,573 to 6,079 s each on 4 vCPUs (AMD EPYC, Intel Xeon).", "r²SCAN relaxation, 128 runs (160 atoms): 104 to 586 s each on 16 vCPUs (AMD EPYC, Intel Xeon).", "HSE06 single point, 4 runs (160 atoms): 405 to 635 s each on 16 vCPUs (AMD EPYC)."]}